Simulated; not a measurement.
{"material": "amorphous SiO₂/largely crystalline HfO₂ with an oxide layer of 75% Ca and 25% Nb", "family": "dipole layers between amorphous silica and largely crystalline hafnia", "design": {"dopant": "Nb", "codopant": "Ca", "share": 75}, "added_cations_1e14_per_cm2": {"Ca": 5.44, "Nb": 1.81}, "method": "Learned potentials made this structure. NEP89 quenched the two films, and PET-MAD relaxed them, and then, with every mass set to 25 u, melted the middle of the stack at 5000 K, held it at 3200 K for 4.5 ps, cooled it to 1400 K in 9 ps and then to 100 K, and relaxed it. r²SCAN at 500 eV (PAW, Γ point, dipole correction) then relaxed it for up to 12 steps, towards 0.12 eV/Å. Atoms tagged 0 stayed where the potentials put them, and those tagged 2 moved as one body. The undoped stacks' and crystalline oxides' values were calculated beforehand in the DFT code, with the same PAW files. A threshold shift is the vacuum step of a blank, which is the same stack with a layer of HfO₂, less this stack's.", "check_against_measurements": "This method missed its check: for six elements, differences between mean shifts were 0.32 V off, where 0.25 was allowed and predicting no change gives 0.44. That supports a large change's direction, and not its size. The other quantities are unchecked. No measured shift was compared for Ca. No measured shift was compared for Nb.", "limits": "There is no silicon channel, gate metal or fixed charge, and the layer was put at the interface by hand. The potentials have no explicit long-range electrostatics. PET-MAD's energies favour large dipoles more than r²SCAN's do, so it probably exaggerates differences between layers. The slab's free faces can set its gap. The melt's height is fixed by an assumed volume for each oxide, which the added thickness mostly repeats.", "note": "This is one small glass. Its step scatters from glass to glass by 0.6 to 1.2 V, depending on the layer, so only the mean of many is a prediction. A state's shares are as the DFT code divides it among the atoms, and another division would give other shares.", "zero_of_the_shifts": "The blank only adds HfO₂ to HfO₂, which should shift nothing, yet its vacuum step lies 0.26 ± 0.05 V from that of the stack with no layer, for an unknown cause. So the zero of these shifts is unsure by about that much, and those from the blank were mostly more negative than the measured ones.", "threshold_shift_of_all_cells_V": {"mean": -0.777, "standard_error": 0.077, "cells": 128, "mean_from_the_stack_with_no_layer": -0.513}, "r2SCAN": {"vacuum_step_hafnia_less_silica_eV": -0.336, "slab_gap_eV": 4.135, "highest_filled_state_shares": {"O": 0.95, "Si": 0.0, "Hf": 0.04, "Ca": 0.01, "Nb": 0.0}, "lowest_empty_state_shares": {"O": 0.59, "Si": 0.17, "Hf": 0.17, "Ca": 0.05, "Nb": 0.03}, "threshold_shift_V": -1.281, "largest_force_left_eV_per_angstrom": 0.1, "dopants": {"Ca": {"effective_coordination_number": 5.16, "oxygen_bond_angstrom": 2.37, "share_of_its_oxygens_on_Si": 0.5, "share_of_its_oxygens_on_Hf": 0.62}, "Nb": {"effective_coordination_number": 4.68, "oxygen_bond_angstrom": 1.914, "share_of_its_oxygens_on_Si": 0.09, "share_of_its_oxygens_on_Hf": 0.64}}, "Si_O_Si_bridges": 42, "oxygens_on_one_Si": 12, "O_O_bonds": 0}, "structure_from_the_learned_potentials": {"cell_angstrom": [10.5, 10.5, 29.0], "elements": "O O O O Si O Si O O O O O Si O O Si Si Si O Si Si O O O Si O Si O O Si O O O Si O O O O O Si Si O O Si O O O O O Si Si O O O O O O Si Si O Si O O O Si Si O O Si O O Si O O Hf Hf O O O O O O O O O Hf Hf O Hf O Hf Hf Hf Hf O O Hf O Hf O O O O O O O O Hf Hf O Hf Hf Hf O O O Hf O O O O O O Hf O Hf O O O O O O Hf Hf O O O Hf O O O O Hf Hf O O Ca O O Ca O Nb O Ca O Ca O O O Nb O Ca Ca", "tags": "1011000011011110101110010000111011011111000100010111010000001110010100101121121211222112121112222122121112122222112222212112111112122121111222121111111111111111111", "positions_angstrom": [[3.393, 8.904, 9.85], [8.443, 6.073, 7.882], [6.006, 4.975, 12.217], [5.418, 10.031, 12.17], [9.724, 2.888, 8.363], [2.887, 0.908, 8.068], [4.263, 3.494, 7.036], [10.034, 6.24, 5.872], [0.826, 9.426, 10.122], [2.129, 9.81, 12.22], [4.219, 4.968, 6.369], [9.686, 6.523, 10.331], [3.686, 1.674, 9.283], [4.782, 6.63, 10.565], [0.413, 5.207, 12.448], [7.697, 0.242, 5.893], [2.551, 0.058, 13.688], [8.454, 5.959, 6.249], [8.266, 3.411, 11.982], [1.651, 5.91, 16.182], [4.852, 6.113, 12.107], [3.634, 6.554, 8.23], [2.22, 6.694, 6.066], [7.35, 1.118, 11.384], [1.938, 1.7, 6.981], [7.77, 4.581, 5.658], [6.352, 8.117, 6.152], [4.83, 7.526, 6.008], [7.606, 5.038, 10.09], [6.082, 0.282, 10.869], [9.973, 1.425, 11.969], [3.028, 2.708, 6.28], [8.925, 8.862, 9.114], [8.944, 5.521, 9.292], [8.655, 2.882, 7.176], [9.038, 2.093, 9.608], [1.181, 10.173, 14.558], [8.912, 0.084, 14.278], [2.685, 1.026, 10.444], [8.725, 2.001, 11.223], [7.491, 9.409, 8.536], [9.236, 10.458, 5.449], [0.541, 7.594, 7.967], [2.337, 9.933, 10.593], [6.641, 9.567, 5.42], [3.904, 3.24, 8.628], [10.012, 4.357, 8.998], [6.619, 9.654, 9.858], [6.643, 8.289, 7.735], [3.47, 7.214, 9.769], [7.507, 4.797, 11.689], [2.87, 1.589, 13.745], [7.672, 0.173, 7.527], [0.019, 7.654, 12.543], [0.144, 10.117, 7.734], [0.609, 8.67, 5.566], [5.844, 3.1, 6.864], [0.024, 8.908, 8.815], [0.727, 7.261, 6.366], [7.322, 1.73, 5.341], [9.821, 6.335, 11.946], [0.11, 1.814, 19.931], [2.244, 6.835, 10.754], [1.306, 0.767, 5.809], [0.179, 10.134, 6.104], [5.174, 9.043, 13.482], [0.671, 2.4, 7.782], [8.358, 5.932, 12.525], [3.73, 6.478, 6.633], [7.495, 7.1, 5.607], [5.117, 1.242, 9.939], [7.357, 3.101, 6.247], [0.139, 5.308, 16.24], [10.38, 10.491, 18.02], [7.461, 7.091, 23.231], [0.994, 3.752, 19.582], [10.146, 7.138, 18.133], [8.609, 1.842, 23.659], [5.413, 4.92, 15.267], [8.935, 3.593, 21.846], [7.704, 1.791, 19.893], [10.263, 8.864, 20.012], [3.358, 5.338, 23.656], [0.961, 3.589, 21.653], [0.922, 8.841, 23.612], [1.201, 10.418, 19.541], [9.104, 1.759, 18.332], [8.61, 8.84, 23.659], [6.515, 3.553, 19.543], [6.209, 3.594, 21.646], [1.846, 6.528, 12.756], [4.093, 1.842, 18.009], [1.1, 7.088, 19.517], [7.461, 3.591, 23.232], [3.364, 8.845, 23.655], [6.168, 8.843, 23.6], [4.8, 8.844, 22.126], [7.445, 2.912, 17.724], [10.052, 8.842, 22.137], [3.364, 1.842, 23.655], [7.591, 5.253, 19.329], [3.68, 3.591, 21.838], [7.846, 0.094, 17.886], [2.166, 6.822, 17.5], [2.26, 8.71, 19.588], [3.685, 7.092, 21.846], [2.669, 3.218, 18.618], [4.8, 1.843, 22.126], [7.464, 0.09, 23.232], [0.92, 1.843, 23.614], [10.052, 1.842, 22.138], [2.214, 3.59, 23.236], [6.449, 0.027, 19.505], [7.627, 7.272, 17.754], [8.933, 7.095, 21.841], [6.164, 5.342, 23.603], [2.214, 7.091, 23.237], [6.211, 7.09, 21.644], [0.963, 7.094, 21.652], [2.309, 5.453, 19.697], [3.684, 0.094, 21.839], [9.97, 3.65, 18.233], [7.292, 2.594, 14.929], [2.218, 0.091, 23.238], [2.625, 0.507, 18.265], [6.313, 7.081, 19.435], [3.542, 5.379, 12.729], [9.719, 1.76, 16.259], [5.059, 1.846, 19.864], [0.916, 5.346, 23.604], [4.968, 6.868, 17.853], [8.606, 5.344, 23.656], [4.798, 5.341, 22.128], [3.687, 5.261, 18.238], [6.168, 1.844, 23.599], [5.096, 8.819, 19.942], [10.303, 5.402, 20.028], [9.04, 5.49, 17.824], [7.563, 8.807, 19.762], [8.937, 0.091, 21.846], [0.962, 0.09, 21.657], [6.212, 0.091, 21.646], [8.973, 8.821, 18.296], [10.048, 5.345, 22.132], [4.88, 2.184, 16.096], [2.784, 4.718, 16.357], [3.76, 8.882, 17.999], [6.219, 9.039, 14.696], [7.92, 5.021, 16.183], [6.478, 6.904, 15.797], [5.166, 3.824, 17.972], [10.079, 10.483, 15.618], [5.27, 0.116, 17.832], [9.389, 3.635, 14.894], [1.895, 6.634, 14.742], [10.161, 9.873, 12.466], [5.066, 5.339, 20.005], [9.337, 8.917, 16.243], [3.748, 9.526, 14.145], [6.377, 3.603, 16.14], [5.08, 7.464, 13.01], [6.666, 0.447, 15.819], [3.63, 3.566, 14.49]]}, "structure_after_r2SCAN": {"cell_angstrom": [10.5, 10.5, 29.0], "elements": "O O O O Si O Si O O O O O Si O O Si Si Si O Si Si O O O Si O Si O O Si O O O Si O O O O O Si Si O O Si O O O O O Si Si O O O O O O Si Si O Si O O O Si Si O O Si O O Si O O Hf Hf O O O O O O O O O Hf Hf O Hf O Hf Hf Hf Hf O O Hf O Hf O O O O O O O O Hf Hf O Hf Hf Hf O O O Hf O O O O O O Hf O Hf O O O O O O Hf Hf O O O Hf O O O O Hf Hf O O Ca O O Ca O Nb O Ca O Ca O O O Nb O Ca Ca", "tags": "1011000011011110101110010000111011011111000100010111010000001110010100101121121211222112121112222122121112122222112222212112111112122121111222121111111111111111111", "positions_angstrom": [[3.453, 8.939, 9.667], [8.443, 6.073, 7.882], [5.918, 4.894, 12.066], [5.47, 10.003, 12.109], [9.724, 2.888, 8.363], [2.887, 0.908, 8.068], [4.263, 3.494, 7.036], [10.034, 6.24, 5.872], [0.874, 9.45, 10.085], [2.374, 9.658, 12.092], [4.219, 4.968, 6.369], [9.662, 6.527, 10.322], [3.699, 1.682, 9.278], [4.797, 6.668, 10.486], [0.292, 5.247, 12.47], [7.697, 0.242, 5.893], [2.802, 0.008, 13.504], [8.454, 5.959, 6.249], [8.283, 3.507, 11.891], [2.093, 5.875, 15.814], [4.809, 6.087, 12.002], [3.634, 6.554, 8.23], [2.22, 6.694, 6.066], [7.382, 1.16, 11.376], [1.938, 1.7, 6.981], [7.77, 4.581, 5.658], [6.352, 8.117, 6.152], [4.83, 7.526, 6.008], [7.56, 5.068, 10.017], [6.12, 0.314, 10.856], [10.0, 1.609, 12.055], [3.028, 2.708, 6.28], [8.929, 8.867, 9.117], [8.937, 5.52, 9.285], [8.655, 2.882, 7.176], [9.079, 2.07, 9.613], [1.384, 10.2, 14.276], [9.068, -0.096, 14.116], [2.692, 1.029, 10.419], [8.745, 2.068, 11.23], [7.491, 9.409, 8.536], [9.236, 10.458, 5.449], [0.541, 7.594, 7.967], [2.426, 9.914, 10.486], [6.641, 9.567, 5.42], [3.904, 3.24, 8.628], [10.012, 4.357, 8.998], [6.637, 9.687, 9.844], [6.643, 8.289, 7.735], [3.497, 7.261, 9.705], [7.448, 4.841, 11.614], [3.154, 1.526, 13.416], [7.672, 0.173, 7.527], [-0.026, 7.713, 12.479], [0.144, 10.117, 7.734], [0.609, 8.67, 5.566], [5.844, 3.1, 6.864], [0.024, 8.908, 8.815], [0.727, 7.261, 6.366], [7.322, 1.73, 5.341], [9.728, 6.4, 11.95], [0.622, 1.663, 19.475], [2.24, 6.932, 10.658], [1.306, 0.767, 5.809], [0.179, 10.134, 6.104], [5.294, 8.961, 13.391], [0.671, 2.4, 7.782], [8.222, 6.035, 12.452], [3.73, 6.478, 6.633], [7.495, 7.1, 5.607], [5.133, 1.266, 9.935], [7.357, 3.101, 6.247], [0.63, 5.175, 15.86], [10.846, 10.333, 17.549], [7.976, 6.944, 22.773], [1.497, 3.61, 19.128], [10.648, 6.981, 17.731], [9.124, 1.694, 23.201], [5.892, 4.844, 14.865], [9.45, 3.446, 21.388], [8.18, 1.636, 19.455], [10.769, 8.728, 19.566], [3.873, 5.19, 23.198], [1.476, 3.441, 21.195], [1.437, 8.694, 23.153], [1.686, 10.275, 19.086], [9.575, 1.642, 17.919], [9.125, 8.692, 23.201], [6.988, 3.409, 19.094], [6.724, 3.446, 21.188], [1.81, 6.544, 12.613], [4.561, 1.718, 17.548], [1.623, 6.95, 19.089], [7.976, 3.444, 22.774], [3.879, 8.698, 23.197], [6.683, 8.696, 23.142], [5.315, 8.696, 21.668], [7.896, 2.756, 17.291], [10.567, 8.695, 21.679], [3.878, 1.695, 23.197], [8.082, 5.082, 18.899], [4.195, 3.444, 21.38], [8.35, -0.069, 17.412], [2.655, 6.712, 17.147], [2.761, 8.592, 19.14], [4.2, 6.945, 21.388], [3.135, 3.13, 18.067], [5.315, 1.696, 21.667], [7.979, -0.057, 22.774], [1.434, 1.696, 23.156], [10.567, 1.695, 21.68], [2.729, 3.443, 22.778], [6.933, -0.115, 19.048], [8.124, 7.088, 17.363], [9.448, 6.947, 21.382], [6.679, 5.195, 23.145], [2.729, 6.944, 22.778], [6.726, 6.943, 21.186], [1.478, 6.947, 21.194], [2.82, 5.298, 19.275], [4.199, -0.053, 21.381], [10.444, 3.5, 17.822], [7.673, 2.484, 14.474], [2.733, -0.056, 22.779], [3.093, 0.396, 17.818], [6.796, 6.929, 18.995], [3.476, 5.338, 12.528], [10.08, 1.672, 15.876], [5.53, 1.719, 19.409], [1.431, 5.199, 23.146], [5.464, 6.734, 17.408], [9.121, 5.197, 23.197], [5.312, 5.194, 21.67], [4.173, 5.139, 17.793], [6.683, 1.697, 23.141], [5.585, 8.681, 19.473], [10.814, 5.253, 19.573], [9.547, 5.338, 17.398], [8.042, 8.671, 19.339], [9.452, -0.056, 21.388], [1.477, -0.057, 21.198], [6.726, -0.056, 21.188], [9.455, 8.634, 17.902], [10.563, 5.198, 21.673], [5.298, 2.085, 15.641], [3.275, 4.736, 15.832], [4.253, 8.759, 17.53], [6.458, 8.902, 14.473], [8.416, 4.862, 15.748], [6.984, 6.801, 15.406], [5.643, 3.699, 17.509], [10.34, 10.32, 15.392], [5.75, 0.009, 17.383], [9.811, 3.432, 14.363], [2.178, 6.842, 14.503], [10.33, 9.972, 12.306], [5.554, 5.193, 19.542], [9.792, 8.622, 15.863], [3.941, 9.514, 14.134], [6.855, 3.519, 15.721], [5.08, 7.405, 12.911], [7.056, 0.376, 15.416], [4.07, 3.458, 14.113]]}, "run_times": ["melt and quench of 2 cells with the learned potential PET-MAD, 64 runs (163 atoms): 3,437 to 7,328 s each on 4 vCPUs (AMD EPYC).", "r²SCAN relaxation, 128 runs (163 atoms): 124 to 927 s each on 16 vCPUs (AMD EPYC, Intel Xeon).", "HSE06 single point, 4 runs (163 atoms): 582 to 1,084 s each on 16 vCPUs (AMD EPYC, Intel Xeon)."]}